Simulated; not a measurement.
{"formula": "C26H28O2S4", "space_group": "P-1", "property": "band gap under pressure", "method": {"name": "r²SCAN+rVV10, from cells of slightly less and more volume with the shape and atoms relaxed, at 0 K", "program": "dft", "known_error": "In our tests of r²SCAN on nine mostly stiff crystals without moments, the gap's dE/d ln V was on average 1.0 eV from the measured one and its dE/dP 7 meV per GPa, though a soft crystal's error per GPa can be many times that."}, "notes": ["Its molecules, chains or layers are only weakly bound to one another, so the modulus, and any slope per GPa, is rough."], "caution": "Some of these results are doubtful; see the notes after them.", "structure": {"cell": {"a": 5.631, "b": 8.972, "c": 11.439, "alpha": 79.24, "beta": 80.31, "gamma": 86.6}, "sites": [["C", "2i", 0.028, 0.2135, 0.3748], ["C", "2i", 0.163, 0.7006, 0.5499], ["C", "2i", 0.2148, 0.1239, 0.04], ["C", "2i", 0.2212, 0.3086, 0.296], ["C", "2i", 0.2507, 0.1708, 0.6708], ["C", "2i", 0.3495, 0.8055, 0.4684], ["C", "2i", 0.4125, 0.8018, 0.0869], ["C", "2i", 0.4183, 0.6177, 0.8276], ["C", "2i", 0.4298, 0.2785, 0.5872], ["C", "2i", 0.4475, 0.2629, 0.2453], ["C", "2i", 0.4584, 0.5216, 0.1649], ["C", "2i", 0.4598, 0.0755, 0.9871], ["C", "2i", 0.4611, 0.3352, 0.9008], ["H", "2i", 0.0599, 0.8438, 0.6828], ["H", "2i", 0.0772, 0.6381, 0.4954], ["H", "2i", 0.1139, 0.1229, 0.4333], ["H", "2i", 0.0892, 0.2306, 0.7075], ["H", "2i", 0.193, 0.0874, 0.6237], ["H", "2i", 0.2548, 0.6158, 0.6104], ["H", "2i", 0.2281, 0.814, 0.1301], ["H", "2i", 0.2367, 0.631, 0.8743], ["H", "2i", 0.2658, 0.8764, 0.3962], ["H", "2i", 0.3292, 0.1084, 0.7473], ["H", "2i", 0.3442, 0.3459, 0.5144], ["H", "2i", 0.4082, 0.8835, 0.5206], ["H", "2i", 0.4875, 0.8541, 0.7392], ["H", "2i", 0.4866, 0.3601, 0.6365], ["O", "2i", 0.0631, 0.0513, 0.1125], ["S", "2i", 0.1738, 0.5003, 0.2515], ["S", "2i", 0.166, 0.3213, 0.9793]], "relaxed_in": "r²SCAN+rVV10", "starting_structure": "a measured one from the Crystallography Open Database"}, "values": {"gap_slope_with_pressure_meV_per_GPa": -59.5, "gap_slope_with_log_volume_eV": 0.71, "least_direct_gap_slope_with_log_volume_eV": 0.71, "hydrostatic_bulk_modulus_GPa": 12.0}, "ground_state": {"method": "r²SCAN+rVV10", "program": "dft", "energy_above_hull_meV_per_atom": 137, "band_gap_eV": 0.56, "magnetic_order": "none"}, "notes_on_the_results": {"notes": ["With 2% less and more volume (steps of 0.02 in ln V), and the shape and atoms relaxed, the pressure changes by +0.26 and −0.22 GPa, which is a bulk modulus of 12.0 GPa. Each 1% of volume changes a by 0.32%, b by 0.23% and c by 0.47%, and the angles too.", "The r²SCAN+rVV10 gap changes by −14 meV when squeezed and by +14 meV when stretched, so dE/d ln V is 0.71 eV and dE/dP is −59.5 meV per GPa.", "The gap stays direct, so the least direct gap has nearly the same slope.", "A slope of under 1 eV in the volume is within the method's error, so even its sign is unsure.", "The remaining notes are on the crystal's structure and ground state.", "Its volume ends 5% smaller than in the measured structure from which it began. The calculation leaves out thermal and zero-point expansion.", "In our tests on crystals of molecules, so narrow a gap in r²SCAN+rVV10 was typically 25 to 40% narrower than HSE06's, which may itself be too narrow."]}, "run_times": {"this_property": ["r²SCAN+rVV10 relaxation in a fixed cell, 11 runs (60 atoms, 84 k-points): from 49 s (8 steps) to 2.5 min (9 steps) on 16 vCPUs, summing to 16 min.", "r²SCAN+rVV10 single point with band energies, 3 runs (60 atoms, 54 k-points): from 24 s (bands at 38 k-points) to 50 s (bands at 37 k-points) on 16 vCPUs (Intel Xeon), summing to 1.9 min.", "Together these used 4.7 vCPU-hours."]}}